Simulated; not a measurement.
{"title": "Diffusion of Bi through Ta₂AlC, by Al vacancies", "series": ["Bi in conducting carbides, on a metal's site", "Guests in Ta₂AlC, on the Al site"], "method": "Plane-wave PAW DFT in our DFT code, in a neutral periodic cell of the ideal crystal, of fixed size, at 0 K, with no zero-point energy or spin–orbit coupling. The learned potential PET-OMat-S 1.0 proposed starting structures, and gives none of the values. r²SCAN relaxed them with quicker settings: a 2×2×2 k-mesh, a smearing of 0.2 eV, coarser grids, larger cores for a host's late metals, and plane waves that fade out around 390 eV. r²SCAN's energies are single points at those structures, on a 6×6×5 mesh (interpolated from a coarser one) with that cutoff at 390 eV and a search for lower electronic and magnetic states, and are extrapolated from a smearing of 0.1 eV to none. PBEsol, RPBE and optB86b-vdW gave single points on the coarse mesh, with spin only where r²SCAN has moments and with those structures stretched to each one's own lattice, and take r²SCAN's correction for the mesh. Tantalum has 13 valence electrons.", "search": "The potential found 8 forms and tried 33 paths between them. r²SCAN then made 8 relaxations, screened the saddles that could matter by single points, and made 4 climbing-image elastic bands, from bent starts. No saddle's vibrations were calculated. The search allows one vacancy, within 6.1 Å of the guest, and at most one host atom on a wrong site, so it leaves out clusters of vacancies. This is diffusion through the perfect lattice, while in a real film grain boundaries are often much faster.", "definitions": "The migration barrier is the highest saddle of the lowest path found on which the guest can travel without end, over the defect's lowest form. The pair has to travel as a whole, so the vacancy must also get round the guest, or leave it and come back. A binding energy is positive where the two attract. The activation energies are the highest saddle over the lone guest on its site, with and without the cost of making the vacancy, and hold at low temperature while few guests are paired. But where a vacancy costs less than the binding energy, most guests on these sites are paired in equilibrium, so the one with equilibrium vacancies counts from the pair, and equals the migration barrier. Clusters aren't allowed for. A guest that prefers another sort of site has to pay that difference too. A removed host atom joins its own pure element (body-centred cubic Ta; face-centred cubic Al; diamond), so energies for different sites aren't for one equilibrium. A relaxation volume is by how much the defect would swell the crystal at a fixed shape (which the bulk modulus also assumes), and directions are on the conventional cell's three axes.", "known_errors": "Against measurements, the main method's activation energies with equilibrium vacancies, taken at a pure element's chemical potential or midway between the two and not at these records' narrower limits, were 51% off on average (2.25 eV, and at worst 101% too high, for Mo in MoSi₂) for 10 cases in TiC, ZrC, NbC, NiAl, MoSi₂, TiSi₂, CoSi₂ and TiN, and 9 were too high. That misses our mark for the values. The other functionals erred alike. The cell's size and the search's limits explain a part. The rest, which wasn't tested, is probably that real samples are off stoichiometry, and diffuse by clusters of defects or along boundaries. So diffusion in a real film may be many decades faster. The barrier wasn't checked apart from the other terms. In tests, a final mesh 1.6 times as dense moved 9 barriers by 0.01 eV on average (0.4% of their size, and 0.03 eV at most), and 21 vacancies' formation energies by 0.03 eV on average (1.4% of their size, and 0.13 eV at most). Cells of twice the size moved 14 barriers by 0.09 eV on average (3.0% of their size, and 0.39 eV at most), and 12 vacancies' formation energies by 0.07 eV on average (2.3% of their size, and 0.29 eV at most). VASP in our DFT code's place moved 7 barriers by 0.01 eV on average (0.3% of their size, and 0.02 eV at most), and 4 vacancies' formation energies by 0.01 eV on average (0.3% of their size, and 0.02 eV at most). The search can miss a lower path or form. Of 53 routes that a test searched again, twice as hard and with other potentials, 4 ended with a saddle or a resting form over 0.1 eV lower, and 2 with one that much higher, by up to 23% of the barrier. Binding energies are less sure in proportion. The denser mesh moved 7 of them by 0.03 eV on average (9% of their size, and 0.06 eV at most), and the larger cells moved 10 by 0.04 eV (10%, and 0.14 eV at most).", "doubts": ["Some of these results are doubtful; see the notes after them."], "host": {"name": "Ta₂AlC", "structure": "layered MAX phase", "space_group": "P6_3/mmc (194)", "r²SCAN lattice constants, Å": [3.076, 3.076, 13.93], "r²SCAN bulk modulus, GPa": 205, "supercell": "128 sites, at least 12.3 Å from their images", "formation energy, eV per atom": {"r²SCAN": -0.62, "PBEsol": -0.58, "RPBE": -0.56, "optB86b-vdW": -0.57}}, "values": {"migration barrier, eV": {"r²SCAN": 0.69, "PBEsol": 0.71, "RPBE": 0.68, "optB86b-vdW": 0.68}, "vacancy's formation energy, eV": {"against pure Al": {"r²SCAN": 2.94, "PBEsol": 3.01, "RPBE": 2.71, "optB86b-vdW": 2.92}}, "activation energy with equilibrium vacancies, eV": {"against pure Al": {"r²SCAN": 3.01, "PBEsol": 3.2, "RPBE": 2.86, "optB86b-vdW": 3.08}}, "binding energy of the lowest pair, eV": {"r²SCAN": 0.62, "PBEsol": 0.53, "RPBE": 0.53, "optB86b-vdW": 0.52}, "activation energy at a fixed concentration of vacancies, eV": {"r²SCAN": 0.07, "PBEsol": 0.19, "RPBE": 0.15, "optB86b-vdW": 0.16}, "r²SCAN binding energy of a pair 5.33 Å apart, partly with the quicker settings, eV": 0.21, "the path's highest hop that moves the guest": {"in which": "the guest moves 2.59 Å", "its top over the lowest pair, eV": {"r²SCAN": 0.43, "PBEsol": 0.5, "RPBE": 0.45, "optB86b-vdW": 0.47}}, "directions": "That barrier is for travel within the (0 0 1) plane or any equivalent. No way in all three dimensions was established. A vacancy that goes further than 6.1 Å from the guest wasn't tried, and might open more directions at that barrier.", "agreement": "r²SCAN, PBEsol, RPBE and optB86b-vdW put the migration barrier from 0.68 to 0.71 eV, a spread of 4% of r²SCAN's value."}, "rates": {"about": "Each is log₁₀ of a rate in s⁻¹, as ν exp(−E/kT) with that functional's energy. ν is 3.5 THz, the frequency in a sine-shaped well of the limiting hop's r²SCAN height, length and mass. That leaves out the entropy and the number of equivalent hops, which can add two or more decades, and an error of 0.1 eV is 0.75 decades at 400 °C.", "one pair's passages over the highest saddle": {"100 °C": {"r²SCAN": 3.3, "PBEsol": 2.9, "RPBE": 3.4, "optB86b-vdW": 3.4}, "400 °C": {"r²SCAN": 7.4, "PBEsol": 7.2, "RPBE": 7.5, "optB86b-vdW": 7.5}, "800 °C": {"r²SCAN": 9.3, "PBEsol": 9.2, "RPBE": 9.4, "optB86b-vdW": 9.3}}}, "the lowest form, in r²SCAN": {"form": "The guest is on a site of Al, 0.25 Å from its centre. Empty site: Al (2.8 Å from the guest).", "guest's nearest atoms' distances, Å": {"Ta": [2.81, 2.81, 2.88, 2.89, 3.01, 3.01], "Al": [3.09, 3.12, 3.29, 3.3, 3.41]}, "guest's moment, μB": 0.0, "relaxation volume, Å³": 6.0, "atoms around the guest (x y z from it, Å)": "Ta 1.47 0.67 -2.30; Ta 1.47 0.68 2.30; Ta -1.67 0.68 -2.25; Ta -1.67 0.68 2.25; Ta -0.11 -2.02 2.23; Ta -0.11 -2.02 -2.23; Al 3.09 -0.19 0.00; Al -1.67 2.63 0.00; Al -3.28 -0.22 0.00; Al 1.47 -2.96 0.00; Al -1.70 -2.96 0.00"}, "the highest saddle, in r²SCAN": {"on a hop in which": "an atom of Al moves 3.16 Å", "that atom's nearest atoms' distances, Å": {"Al": [2.51], "Ta": [2.72, 2.72, 2.95, 2.95, 2.98, 2.98], "Bi": [2.94]}, "guest's nearest atoms' distances, Å": {"Ta": [2.85, 2.85, 2.94, 2.94, 2.94, 2.94], "Al": [2.94, 3.21, 3.22, 3.33, 3.33]}, "guest's moment, μB": 0.0, "relaxation volume, Å³": 7.0, "atoms around the guest (x y z from it, Å)": "Ta 1.38 0.80 2.36; Ta 1.38 0.80 -2.36; Ta -1.72 0.81 2.24; Ta -1.72 0.81 -2.24; Al 2.53 1.49 0.00; Ta -0.16 -1.90 -2.25; Ta -0.16 -1.90 2.25; Al 1.50 -2.83 0.00; Al -1.70 2.73 0.00; Al -1.74 -2.83 0.00; Al -3.33 -0.09 0.00"}, "path": {"about": "Energies here are r²SCAN's with the quicker settings, over form A, which is the lowest with the final ones. These hops can be repeated without end, and each round advances the guest by 2.66 Å along [2 1 0] on average.", "forms": {"A": {"energy, eV": 0.0, "form": "The guest is on a site of Al, 0.25 Å from its centre. Empty site: Al (2.8 Å from the guest)."}, "B": {"energy, eV": 0.41, "form": "The guest is on a site of Al, 0.04 Å from its centre. Empty site: Al (5.3 Å from the guest)."}}, "hops": [{"from": "A", "to": "B", "in which": "an atom of Al moves 2.76 Å", "top, eV": 0.65}, {"from": "B", "to": "A", "in which": "an atom of Al moves 2.76 Å", "top, eV": 0.65}, {"from": "A", "to": "A", "in which": "an atom of Al moves 3.16 Å", "top, eV": 0.69}, {"from": "A", "to": "A", "in which": "the guest moves 2.59 Å", "top, eV": 0.43}]}, "notes_on_the_results": {"doubts": ["In r²SCAN the guest and a vacancy on the Al sites still attract by 0.21 eV when 5.33 Å apart. If that comes from the cell's size, that site's solution, binding and activation energies are off by up to as much."]}, "run_times": ["r²SCAN relaxation of the perfect supercell, in our DFT code (128 atoms): 80 s on 16 vCPUs (AMD EPYC).", "r²SCAN single points at the full cutoff, on the fine mesh with a search for lower electronic states, and on the coarse mesh, in our DFT code, 2 runs (127 to 128 atoms): 468 to 488 s each on 32 vCPUs (AMD EPYC).", "single points in PBEsol, RPBE, optB86b-vdW, in our DFT code, 2 runs (127 to 128 atoms): 179 to 204 s each on 8 vCPUs (AMD EPYC, Intel Xeon).", "relaxations of a reference crystal or molecule in each functional, in our DFT code, 10 runs (1 to 8 atoms): 4 to 50 s each on 8 vCPUs (AMD EPYC, Intel Xeon, Intel Xeon 6975P-C).", "a search for forms and paths with the learned potential PET-OMat-S 1.0, which only proposes structures (127 atoms): 291 s on 8 vCPUs (Intel Xeon).", "a stretch of the search for the lowest path, which is many r²SCAN relaxations and elastic bands, in our DFT code (127 atoms): 99 s on one H100.", "r²SCAN single points at the full cutoff, on the fine mesh with a search for lower electronic states, and on the coarse mesh, in our DFT code, 5 runs (127 to 128 atoms): 30 to 48 s each on one H100.", "single points in PBEsol, RPBE, optB86b-vdW, in our DFT code, 2 runs (127 to 128 atoms): 11 to 24 s each on one H100.", "a search for single sites' forms with the learned potential PET-OMat-S 1.0, which only proposes structures, 2 runs (127 to 128 atoms): 98 to 206 s each on 4 vCPUs (AMD EPYC).", "r²SCAN relaxations of one site, in our DFT code, 2 runs (127 to 128 atoms): 106 to 257 s each on 8 vCPUs (AMD EPYC, AMD EPYC 9755)."]}